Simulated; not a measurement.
{"material": "an amorphous solid of 77.6% SiO₂, 22.4% Na₂O by moles", "nominal_atomic_percent": {"Na": 14.93, "O": 59.2, "Si": 25.87}, "how_its_cells_were_made": "The learned potential PET-MAD-S 1.6 cooled 6 melts of about 100 atoms (starting temperature 3800 to 4200 K) at 83 to 93 K/ps, with its pressure corrected to DFT's, to 45% of their starting temperature, and then to 300 K in a few ps. VASP, in r²SCAN+rVV10 without spin, then relaxed each glass's atoms and volume at 0 K. Springs kept the hot anions from pairing. So fast a quench leaves more disorder than a real glass has, and the composition may really crystallise or unmix.", "cell": "Number 1 of 6. One cell's values scatter about the glass's.", "atoms_in_the_cell": {"Na": 14, "O": 57, "Si": 25}, "structure": {"method": "A learned potential's quench, last relaxed in r²SCAN+rVV10 by our DFT code.", "cubic_cell_side_angstrom": 11.195, "positions_angstrom": {"Na": [[7.16, 6.9, 9.84], [3.92, 9.76, 8.23], [10.31, 1.37, 8.99], [5.81, 9.51, 4.66], [8.4, 3.33, 7.34], [1.56, 3.34, 0.67], [3.88, 0.17, 2.59], [7.45, 6.58, 2.72], [2.44, 10.5, 4.98], [2.95, 7.6, 5.99], [9.43, 8.18, 0.85], [9.35, 9.41, 3.65], [0.61, 6.74, 2.21], [3.96, 8.22, 11.01]], "O": [[5.2, 7.94, 9.01], [10.31, 6.14, 7.02], [9.43, 5.24, 4.65], [2.34, 8.45, 1.83], [4.63, 0.34, 4.76], [6.68, 7.65, 6.02], [4.8, 6.17, 6.99], [5.03, 5.34, 9.59], [4.16, 6.68, 2.46], [6.63, 1.94, 0.9], [8.57, 1.56, 2.64], [0.55, 3.95, 4.89], [7.15, 1.15, 4.78], [9.51, 0.13, 4.79], [2.11, 5.02, 1.9], [3.2, 3.98, 8.31], [7.36, 5.32, 7.12], [5.36, 2.92, 5.25], [11.01, 8.83, 2.43], [8.0, 9.88, 6.32], [6.9, 3.51, 3.12], [4.53, 0.64, 0.31], [1.75, 5.42, 6.72], [4.42, 4.12, 3.04], [6.03, 5.43, 4.73], [6.51, 0.71, 9.72], [9.37, 2.71, 4.85], [10.46, 3.8, 2.64], [9.86, 3.51, 9.0], [2.93, 9.91, 10.14], [10.78, 4.43, 0.14], [7.02, 7.86, 0.64], [10.58, 10.09, 6.81], [8.97, 1.03, 7.29], [0.59, 10.68, 9.05], [2.78, 5.56, 4.41], [1.96, 9.42, 7.04], [1.74, 10.83, 2.85], [9.21, 7.79, 5.34], [5.7, 3.0, 8.67], [6.8, 10.5, 0.8], [2.91, 6.57, 8.7], [0.71, 10.15, 0.44], [0.02, 8.18, 8.47], [0.43, 6.58, 4.81], [1.98, 1.1, 10.65], [8.61, 7.9, 7.96], [3.85, 2.97, 10.57], [9.82, 6.19, 9.6], [9.52, 6.14, 1.77], [0.92, 4.95, 9.24], [8.42, 3.77, 1.04], [4.87, 9.1, 1.83], [3.71, 8.68, 4.22], [7.27, 9.0, 3.0], [4.08, 0.97, 8.9], [5.89, 0.95, 7.03]], "Si": [[1.11, 9.65, 2.0], [10.26, 3.89, 4.22], [8.64, 1.38, 4.26], [8.09, 8.29, 6.46], [7.62, 2.68, 1.92], [4.47, 3.84, 9.31], [2.14, 5.21, 8.26], [3.74, 8.25, 2.7], [5.66, 3.98, 4.07], [10.12, 6.46, 5.45], [10.56, 4.69, 9.72], [6.54, 9.05, 1.59], [9.27, 10.97, 6.42], [6.28, 6.03, 6.26], [5.67, 1.31, 5.43], [1.41, 5.3, 5.17], [5.63, 1.38, 8.53], [0.59, 9.59, 7.8], [4.56, 6.59, 8.56], [9.76, 4.64, 1.4], [1.57, 10.64, 10.39], [10.02, 7.12, 8.28], [3.55, 1.34, 10.41], [6.17, 0.6, 0.13], [3.32, 5.32, 2.84]]}}, "density": {"method": "The volume that VASP's r²SCAN+rVV10 gave after the learned potential's quench.", "known_error": "It was 4% from the measured density (root mean square) in 45 oxide glasses and dense films.", "g_per_cm3": 2.29}, "thermal_conductivity": {"method": "Calculated by the harmonic theory of Allen and Feldman, in r²SCAN+rVV10 without spin, by our plane-wave PAW DFT code. That relaxed the cell's atoms again at its volume, to 0.003 eV/Å, and found its force constants by perturbation theory, at 500 eV and Γ. They were interpolated to 4×4×4 wavevectors, with the long-ranged forces of the Born charges. A mode's diffusivity sums its couplings to the others by the heat flux, and we gave that sum's delta function a Gaussian's standard deviation of 1.3 meV, which is four spacings of the lower half of the modes. The modes have Bose–Einstein statistics, and the structure is frozen at every temperature. Anharmonicity, the long free paths of sound waves, any electrons' heat and a film's interfaces are left out.", "known_error": "It usually reads low, and it failed its check on films. For about 55 bulk oxide glasses at room temperature, it gave a median 0.8 of the measured value, and 0.65 to 1.1 for eight in ten. About a quarter of those were measured as diffusivities, which we multiplied by our own heat capacities. For 19 oxide and nitride films the median was 0.8 too, but that range was 0.5 to 1.6, and it predicted the changes between one laboratory's films no better than assuming none. In–Zn and In–Ga–Zn oxides read 0.45 to 0.75, and no oxide of Hf or Zr could be checked. Other temperatures are nearly unchecked, and the cold values can be much lower still, as Si₃N₄'s was at 100 K.", "at_300_k_w_per_m_k": 0.742, "along_x_y_and_z_at_300_k_w_per_m_k": [0.73, 0.751, 0.745], "by_temperature_w_per_m_k": {"100 K": 0.401, "150 K": 0.538, "200 K": 0.629, "250 K": 0.694, "300 K": 0.742, "400 K": 0.809, "500 K": 0.852, "600 K": 0.88}}, "dielectric_response": {"method": "Perturbation theory in r²SCAN+rVV10 by our DFT code, on a shifted 2×2×2 mesh, with the ions' part from the harmonic modes at Γ. One soft mode can dominate that part in a cell.", "known_error": "These weren't themselves checked against measurements. In 356 oxide cells both constants were a median 2% above those of a method in VASP, whose static constant erred by about 25% against measured oxides. That one was 1.6 to 1.8 times too high for five of nine films with much La or Zr, and only 0.4 to 0.6 of the four highest measured constants, those of Nb₂O₅, SrTa₂O₆, LaLuO₃ and a bismuth borate.", "electronic_dielectric_constant": 2.17, "static_dielectric_constant": 5.67, "mean_born_charges_e": {"Na": 1.06, "O": -1.58, "Si": 3.0}}, "run_times": ["r²SCAN+rVV10 relaxation, perturbation theory with a field and Allen–Feldman sums in our DFT code (96 atoms): 386 s on 16 vCPUs (AMD EPYC)."]}